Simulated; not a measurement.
{"formula": "Pd2PtAu8", "space_group": "C2/m", "property": "Mössbauer parameters", "of": {"nucleus": "197Au"}, "method": {"name": "r²SCAN", "program": "dft", "known_error": "Those of linear gold(I) were 11 to 38% too small, and those of square-planar gold(III) up to 1.9 mm/s off, most of all where the measured one is near zero."}, "notes": ["Spin–orbit coupling is left out, which can move the gradients at and beside Pt and Au. In our tests it moved some heavy elements' by next to nothing, and Bi's in Bi₂Se₃ by over half.", "Where the asymmetry is near 1, the signs and Vzz's axis say little."], "caution": "Some of these results are doubtful; see the notes after them.", "structure": {"cell": {"a": 14.613, "b": 4.09, "c": 6.4, "beta": 105.17}, "sites": [["Pd", "4i", 0.2732, 0, 0.3635], ["Pt", "2a", 0, 0, 0], ["Au", "4i", 0.0933, 0, 0.4549], ["Au", "4i", 0.1816, 0, 0.9096], ["Au", "4i", 0.3614, 0, 0.8131], ["Au", "4i", 0.4546, 0, 0.2697]], "relaxed_in": "r²SCAN", "starting_structure": "a calculated one from the Alexandria database"}, "values": {"sites": {"Au1": {"isomer_shift_mm_per_s": null, "quadrupole_splitting_mm_per_s": -0.33, "Vzz_1e21_V_per_m2": -3.1, "asymmetry": 0.0, "Vzz_axis": "along its bonds to Au and Pt"}, "Au2": {"isomer_shift_mm_per_s": null, "quadrupole_splitting_mm_per_s": 0.27, "Vzz_1e21_V_per_m2": 2.24, "asymmetry": 0.98}, "Au3": {"isomer_shift_mm_per_s": null, "quadrupole_splitting_mm_per_s": 0.43, "Vzz_1e21_V_per_m2": 4.05, "asymmetry": 0.13, "Vzz_axis": "at 44° to its shortest bond (to Pd)"}, "Au4": {"isomer_shift_mm_per_s": null, "quadrupole_splitting_mm_per_s": 0.28, "Vzz_1e21_V_per_m2": 2.68, "asymmetry": 0.11, "Vzz_axis": "at 58° to its shortest bond (to Pd)"}}}, "ground_state": {"method": "r²SCAN", "program": "dft", "energy_above_hull_meV_per_atom": 18, "magnetic_order": "none"}, "notes_on_the_results": {"notes": ["The parameters are for atoms at rest. Velocities are for the γ ray of 77.3 keV. The splitting has the sign of eQVzz, for the ground level's tabulated quadrupole moment Q of +547 mb (Stone, IAEA, INDC(NDS)-0833, 2021). A site's number counts its element's sites in the structure's order.", "At Au1 the isomer shift comes out as −0.40 mm/s.", "At Au1, a coarser mesh of k-points changes the quadrupole splitting by 0.02 mm/s.", "At Au2 the isomer shift comes out as −0.43 mm/s.", "At Au2, a coarser mesh of k-points changes the quadrupole splitting by 0.02 mm/s.", "At Au2 the asymmetry is so near 1 that the quadrupole splitting and Vzz have no sign.", "At Au3 the isomer shift comes out as −0.45 mm/s.", "At Au3, a coarser mesh of k-points changes the quadrupole splitting by 0.02 mm/s.", "At Au4 the isomer shift comes out as −0.68 mm/s.", "At Au4, a coarser mesh of k-points changes the quadrupole splitting by 0.02 mm/s.", "By Löwdin's projections in the DFT code, Au1's d orbitals hold 9.75 electrons, and dxy + dx²−y² − (dxz + dyz)/2 − dz² is +0.01, with z along the axis of Vzz; Au3's d orbitals hold 9.74 electrons, and dxy + dx²−y² − (dxz + dyz)/2 − dz² is 0.00, with z along the axis of Vzz; Au4's d orbitals hold 9.76 electrons, and dxy + dx²−y² − (dxz + dyz)/2 − dz² is −0.01, with z along the axis of Vzz. These counts move charge from anions to cations, so they compare only between sites with like neighbours, and to about 0.03 electron. A positive imbalance makes Vzz more positive, but uneven p orbitals, which aren't counted, often outweigh it.", "The isomer shift is against a source in Pt, from the density at the nucleus by a straight line that is fitted to the measured shifts of 12 sites. It misses those by nearly a fifth of their range, so the shift isn't given as a value."]}, "run_times": {"this_property": ["r²SCAN single point with electric field gradients (11 atoms, 1,080 k-points): 39 s on 16 vCPUs (Intel Xeon).", "r²SCAN single point with electric field gradients on a coarser k-mesh as a check (11 atoms, 540 k-points): 31 s on 4 vCPUs (Intel Xeon).", "r²SCAN single point (11 atoms, 540 k-points): 23 s on 16 vCPUs (AMD EPYC).", "Together these used 19 vCPU-minutes."]}}